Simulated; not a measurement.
{"formula": "RbAg3HfSe4", "space_group": "P-43m", "property": "electric field gradients and quadrupole couplings", "method": {"name": "r²SCAN+rVV10", "program": "dft", "known_error": "In our tests on 74 crystals, 83 quadrupole couplings of various elements lay typically 10% from the measured ones, and within 25% four times in five, though small ones can be far off."}, "notes": ["The gradients are for atoms at rest. Vzz is the tensor's principal value of largest size.", "Spin–orbit coupling is left out, which can move the gradients at and beside Hf. In our tests it moved some heavy elements' by next to nothing, and Bi's in Bi₂Se₃ by over half.", "The remaining notes are on the crystal's structure and ground state.", "r²SCAN+rVV10 puts Cu's and Ag's filled d levels too high, so such a compound's gap is typically 0.6 to 1.1 eV too narrow, and can close."], "structure": {"cell": {"a": 6.51}, "sites": [["Rb", "1a", 0, 0, 0], ["Ag", "3c", 0, 0.5, 0.5], ["Hf", "1b", 0.5, 0.5, 0.5], ["Se", "4e", 0.2782, 0.2782, 0.2782]], "relaxed_in": "r²SCAN+rVV10", "starting_structure": "a calculated one from the Open Quantum Materials Database"}, "values": {"sites": {"Rb": {"Vzz_1e21_V_per_m2": 0.0}, "Ag": {"Vzz_1e21_V_per_m2": -3.81, "asymmetry": 0.0, "Vzz_axis": "along ⟨100⟩"}, "Hf": {"Vzz_1e21_V_per_m2": 0.0}, "Se": {"Vzz_1e21_V_per_m2": -12.8, "asymmetry": 0.0}}}, "ground_state": {"method": "r²SCAN+rVV10", "program": "dft", "energy_above_hull_meV_per_atom": 97, "magnetic_order": "none"}, "notes_on_the_results": {"notes": ["Among the atoms of Ag, Vzz lies along 3 different directions.", "By Löwdin's projections, Ag's d orbitals hold 9.89 electrons, and dxy + dx²−y² − (dxz + dyz)/2 − dz² is +0.02, with z along the axis of Vzz. These counts move charge from anions to cations, so they compare only between sites with like neighbours, and to about 0.03 electron. A positive imbalance makes Vzz more positive, but uneven p orbitals, which aren't counted, often outweigh it."]}, "run_times": {"this_property": ["r²SCAN+rVV10 single point with electric field gradients (9 atoms, 128 k-points): 23 s on 4 vCPUs (Intel Xeon).", "r²SCAN+rVV10 single point (9 atoms, 128 k-points): 31 s on 4 vCPUs (Intel Xeon).", "Together these used 3.6 vCPU-minutes."]}}